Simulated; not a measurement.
{"series": "Core levels of the products of the adsorption of the disubstituted silanes, SiH2X2, on bare Pt(111)", "what_changes": "the group X", "about": "These values are gathered from the members' own records, and the series may have further members that aren't given here. A pair of members is compared in the methods that have both. The methods disagree on it if two put it in opposite orders, each by more than any stated margin, and it's otherwise too close to tell if one is within that margin. Signs are counted likewise. A percentage is null where the mean size is within the margin. Agreement between methods doesn't show that they're right.", "quantities": [{"quantity": "Si 2p3/2 binding energy from the Fermi level, in eV", "methods_and_checks": ["Plane-wave PAW DFT in VASP 6.6.1, as the difference of total energies with and without a core hole, corrected on a surface for the hole's periodic images. Each functional takes the same structure, which r²SCAN+rVV10 in our DFT code relaxed, mostly from a learned potential's proposal. Each element's binding energies are tied to one measured line, so the functionals' agreement on their size shows little, and it's their changes between members that test them. The runs have a frozen core, and on our test molecules r²SCAN's 2p shifts of Al, Si, P and S were on average 6 to 7% larger than all-electron PySCF's, by up to 0.6 eV, and some metals' were off by as large a share or more. A small shift whose initial- and final-state parts nearly cancel can be off by a larger one. A member with unlike atoms of an element gives the sort that its note names. Unless the quantity names an element, that atom can be of another element from one member to the next, as the one that binds comes first. Outside metals each face has its own zero, its vacuum level, so a change of binding energy between faces includes that of their potentials, and spectra wouldn't show it as it stands. Members can differ in their site and coverage, and their own records have the known errors."], "members": [{"member": "SiH2Cl2", "note": "2p3/2 of Si in Cl2Si, bonded to 2 Cl, and to 2 Pt of the surface; its sort is unchecked against measurements", "r²SCAN": 100.8, "RPBE": 100.76, "PBEsol": 100.8}, {"member": "SiH2I2", "note": "2p3/2 of Si in SiH, bonded to H, and to 3 Pt of the surface; its sort is unchecked against measurements", "r²SCAN": 99.61, "RPBE": 99.65, "PBEsol": 99.73}], "agreement": {"margin": 0.1, "all methods": {"on_each_member's_sign": {"agree": 2, "disagree": 0}, "on_each_pair's_order": {"agree": 1, "disagree": 0}}, "RPBE against r²SCAN": {"on_each_member's_sign": {"agree": 2, "disagree": 0}, "on_each_pair's_order": {"agree": 1, "disagree": 0}, "mean_difference": 0.0, "mean_absolute_difference_as_percent_of_the_mean_size": 0.0, "mean_absolute_difference_in_changes_between_members_as_percent_of_their_mean_size": 6.7}, "PBEsol against r²SCAN": {"on_each_member's_sign": {"agree": 2, "disagree": 0}, "on_each_pair's_order": {"agree": 1, "disagree": 0}, "mean_difference": 0.06, "mean_absolute_difference_as_percent_of_the_mean_size": 0.1, "mean_absolute_difference_in_changes_between_members_as_percent_of_their_mean_size": 10.1}}}, {"quantity": "shift of the named atom's line from the free molecule's, in eV", "methods_and_checks": ["Plane-wave PAW DFT in VASP 6.6.1, as the difference of total energies with and without a core hole, corrected on a surface for the hole's periodic images. Each functional takes the same structure, which r²SCAN+rVV10 in our DFT code relaxed, mostly from a learned potential's proposal. Each element's binding energies are tied to one measured line, so the functionals' agreement on their size shows little, and it's their changes between members that test them. The runs have a frozen core, and on our test molecules r²SCAN's 2p shifts of Al, Si, P and S were on average 6 to 7% larger than all-electron PySCF's, by up to 0.6 eV, and some metals' were off by as large a share or more. A small shift whose initial- and final-state parts nearly cancel can be off by a larger one. A member with unlike atoms of an element gives the sort that its note names. Unless the quantity names an element, that atom can be of another element from one member to the next, as the one that binds comes first. Outside metals each face has its own zero, its vacuum level, so a change of binding energy between faces includes that of their potentials, and spectra wouldn't show it as it stands. Members can differ in their site and coverage, and their own records have the known errors."], "members": [{"member": "SiH2Cl2", "note": "2p3/2 of Si in Cl2Si, bonded to 2 Cl, and to 2 Pt of the surface; counted from free SiH2Cl2's Si bonded to 2 H and 2 Cl; its sort is unchecked against measurements", "r²SCAN": -2.26, "RPBE": -2.39, "PBEsol": -2.1}, {"member": "SiH2I2", "note": "2p3/2 of Si in SiH, bonded to H, and to 3 Pt of the surface; counted from free SiH2I2's Si bonded to 2 H and 2 I; its sort is unchecked against measurements", "r²SCAN": -2.63, "RPBE": -2.67, "PBEsol": -2.4}], "agreement": {"margin": 0.1, "all methods": {"on_each_member's_sign": {"agree": 2, "disagree": 0}, "on_each_pair's_order": {"agree": 1, "disagree": 0}}, "RPBE against r²SCAN": {"on_each_member's_sign": {"agree": 2, "disagree": 0}, "on_each_pair's_order": {"agree": 1, "disagree": 0}, "mean_difference": -0.085, "mean_absolute_difference_as_percent_of_the_mean_size": 3.5, "mean_absolute_difference_in_changes_between_members_as_percent_of_their_mean_size": 24.3}, "PBEsol against r²SCAN": {"on_each_member's_sign": {"agree": 2, "disagree": 0}, "on_each_pair's_order": {"agree": 1, "disagree": 0}, "mean_difference": 0.195, "mean_absolute_difference_as_percent_of_the_mean_size": 8.0, "mean_absolute_difference_in_changes_between_members_as_percent_of_their_mean_size": 18.9}}}, {"quantity": "shift from the substrate's own line, of a surface atom that the species has changed, in eV", "methods_and_checks": ["Plane-wave PAW DFT in VASP 6.6.1, as the difference of total energies with and without a core hole, corrected on a surface for the hole's periodic images. Each functional takes the same structure, which r²SCAN+rVV10 in our DFT code relaxed, mostly from a learned potential's proposal. Each element's binding energies are tied to one measured line, so the functionals' agreement on their size shows little, and it's their changes between members that test them. The runs have a frozen core, and on our test molecules r²SCAN's 2p shifts of Al, Si, P and S were on average 6 to 7% larger than all-electron PySCF's, by up to 0.6 eV, and some metals' were off by as large a share or more. A small shift whose initial- and final-state parts nearly cancel can be off by a larger one. A member with unlike atoms of an element gives the sort that its note names. Unless the quantity names an element, that atom can be of another element from one member to the next, as the one that binds comes first. Outside metals each face has its own zero, its vacuum level, so a change of binding energy between faces includes that of their potentials, and spectra wouldn't show it as it stands. Members can differ in their site and coverage, and their own records have the known errors."], "members": [{"member": "SiH2Cl2", "note": "4f7/2 of surface Pt bonded to H and 9 Pt, and to Si of the species; its sort is unchecked against measurements", "r²SCAN": 0.66, "RPBE": 0.57, "PBEsol": 0.52}, {"member": "SiH2I2", "note": "4f7/2 of surface Pt bonded to 9 Pt, and to Si of the species; its sort is unchecked against measurements", "r²SCAN": 0.33, "RPBE": 0.26, "PBEsol": 0.23}], "agreement": {"margin": 0.1, "all methods": {"on_each_member's_sign": {"agree": 2, "disagree": 0}, "on_each_pair's_order": {"agree": 1, "disagree": 0}}, "RPBE against r²SCAN": {"on_each_member's_sign": {"agree": 2, "disagree": 0}, "on_each_pair's_order": {"agree": 1, "disagree": 0}, "mean_difference": -0.08, "mean_absolute_difference_as_percent_of_the_mean_size": 16.2, "mean_absolute_difference_in_changes_between_members_as_percent_of_their_mean_size": 6.1}, "PBEsol against r²SCAN": {"on_each_member's_sign": {"agree": 2, "disagree": 0}, "on_each_pair's_order": {"agree": 1, "disagree": 0}, "mean_difference": -0.12, "mean_absolute_difference_as_percent_of_the_mean_size": 24.2, "mean_absolute_difference_in_changes_between_members_as_percent_of_their_mean_size": 12.1}}}]}